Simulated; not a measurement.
{"formula": "Sr6Co3FeO12", "space_group": "C2", "property": "magnetic ground state among collinear orders", "method": {"name": "r²SCAN+U (U = 2.3 eV on Co and 2.5 eV on Fe)", "program": "dft", "known_error": "On oxides and halides with a U in our tests, it told rightly whether a magnet has a net moment or is an antiferromagnet in 158 of 184, missed measured ordered moments by 0.3 μB on average, and gave an order to 10 of 11 that really have none. Its competing phases and elements may have used any of our builds. Put on one zero, their energies agreed within 0.13 meV per atom in nine of ten, but about one magnetic run in fifty ended in another state."}, "notes": ["The moments are spins alone, and a site's is that within a sphere whose radius is about 0.4 of its atom's shortest bond.", "A label such as Co1 counts that element's sites, in the structure's order.", "In our tests on oxides, the gap in r²SCAN with a U missed measured ones by 0.5 eV on average, and was about as often too wide as too narrow.", "With a U, an order of the d orbitals can distort a crystal far more than it really does."], "caution": "Some of these results are doubtful; see the notes after them.", "structure": {"cell": {"a": 9.361, "b": 9.589, "c": 6.425, "beta": 95.77}, "sites": [["Sr", "2a", 0, 0, 0], ["Sr", "2b", 0, 0.2367, 0.5], ["Sr", "4c", 0.1841, 0.5537, 0.6312], ["Sr", "4c", 0.1844, 0.682, 0.1302], ["Co", "2a", 0, 0.3767, 0], ["Co", "4c", 0.2494, 0.866, 0.7507], ["Fe", "2b", 0, 0.8656, 0.5], ["O", "4c", 0.0442, 0.7689, 0.7689], ["O", "4c", 0.0447, 0.4646, 0.2655], ["O", "4c", 0.127, 0.0235, 0.649], ["O", "4c", 0.1271, 0.2104, 0.1557], ["O", "4c", 0.2279, 0.8056, 0.4712], ["O", "4c", 0.2303, 0.4284, 0.9722]], "relaxed_in": "r²SCAN+U (U = 2.3 eV on Co and 2.5 eV on Fe)", "starting_structure": "a guess, made by putting other elements into another crystal's structure, and relaxing or resizing it with learned potentials"}, "values": {"magnetic_order": "ferromagnetic", "kind_of_order_is_decided_in_this_method": false, "net_moment_μB_per_formula_unit": 13.0, "magnetisation_T": 0.53, "site_moments_μB": {"Co1": 2.87, "Co2": 1.8, "Fe": 3.88, "O5": 0.06, "O3": 0.08, "O1": 0.23, "O2": 0.28, "O4": 0.07, "O6": 0.08}, "list_of_orders": [{"order": "spins opposed in none of the Co2–Fe pairs at 2.70 Å, none of the Co1–Fe pairs at 5.41 Å and half of the Co1–Co2 pairs at 5.55 Å", "energy_meV_per_magnetic_atom": -0.9}, {"order": "spins opposed in none of the Co2–Fe pairs at 2.70 Å, none of the Co1–Fe pairs at 5.41 Å and all of the Co1–Co2 pairs at 5.55 Å", "energy_meV_per_magnetic_atom": -0.8}, {"order": "parallel spins", "energy_meV_per_magnetic_atom": 0}, {"order": "spins opposed in all of the Co2–Fe pairs at 2.70 Å, all of the Co1–Fe pairs at 5.41 Å and all of the Co1–Co2 pairs at 5.55 Å", "energy_meV_per_magnetic_atom": 4.6}, {"order": "Co opposed to Fe (spins opposed in all of the Co2–Fe pairs at 2.70 Å, all of the Co1–Fe pairs at 5.41 Å and none of the Co1–Co2 pairs at 5.55 Å)", "energy_meV_per_magnetic_atom": 5.7}]}, "ground_state": {"method": "r²SCAN+U", "program": "dft", "energy_above_hull_meV_per_atom": 52}, "notes_on_the_results": {"notes": ["By their coarse meshes of k-points, the list's energies can be several meV off.", "In a separate calculation of its elastic constants at 0 K, a strain lowered the structure's energy, so it came out mechanically unstable. These values are for it undistorted.", "The crystal's relaxation began in space group R32 with 22 atoms in the primitive cell, and didn't keep that symmetry.", "The crystal lies 52 meV per atom above another structure of this formula, one built by analogy with a form of Ca₆Co₃FeO₁₂, in space group R32.", "The magnetic order is undecided, since the lowest states are too close to rank with confidence. One of them has opposed spins and no net moment, and the values are for another.", "No state is clearly lower than this one, of those found from 14 collinear starts. The list's distances and energies, per Co or Fe atom, are from rougher runs with fewer k-points, on the structure relaxed from parallel spins. With the full k-points, and relaxed only where that promised a gain, the best other state lies 0.9 meV per Co or Fe atom lower. That is so slight that parallel spins are shown by convention. The gap depends on the order: in r²SCAN+U and on the same k-points, another state, with opposed spins and no net moment, has a gap that is 0.10 eV wider. The list leaves out further states, from +9.8 up.", "The electrons with a U may settle in several states, and this is the lowest that a search found in this cell. The orbitals with a U have less symmetry than the starting structure, and the atoms were free to follow. A run that starts from free atoms' orbitals, with high parallel spins, ends instead in another insulating state. That lies 14 meV per atom above the lowest state that a search of the orbitals finds, with both on a starting guess that a learned potential had relaxed and DFT hadn't."]}}